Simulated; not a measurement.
{"formula": "SnV2Cl6", "space_group": "C2/m", "property": "electric field gradients and quadrupole couplings", "method": {"name": "r²SCAN+U+rVV10 (U = 1 eV on V)", "program": "dft", "known_error": "In our tests on 74 crystals, none a known magnet or with a U, 83 quadrupole couplings lay typically 10% from the measured ones, but small ones can be far off, and in four salts with nearly degenerate d orbitals Fe's Mössbauer splittings were mostly 1.6 to 3 times too large."}, "notes": ["The gradients are for atoms at rest. Vzz is the tensor's principal value of largest size. A coupling is the size of eQVzz/h, for the isotope's tabulated quadrupole moment Q (Stone, IAEA, INDC(NDS)-0833, 2021). A site's number counts its element's sites in the structure's order.", "Spin–orbit coupling is left out, which can move the gradients at and beside Sn. In our tests it moved some heavy elements' by next to nothing, and Bi's in Bi₂Se₃ by over half.", "The gradients are those of the magnetic state, whose order, uneven filling of the orbitals or slight distortion can give a site a gradient or an asymmetry that the structure's symmetry forbids. Where it makes a site's atoms differ, the largest is given. An NQR line leaves out the hyperfine field of that order, which would split it.", "The remaining notes are on the crystal's structure and ground state.", "In our tests on five chlorides and bromides, the gap in r²SCAN with a U was up to 1.5 eV too narrow.", "r²SCAN+U+rVV10 can choose the wrong magnetic order, or give one to a crystal that really has none."], "caution": "Some of these results are doubtful; see the notes after them.", "structure": {"cell": {"a": 13.605, "b": 3.743, "c": 8.847, "beta": 101.32}, "sites": [["Sn", "2a", 0, 0, 0], ["V", "4i", 0.3249, 0, 0.6538], ["Cl", "4i", 0.0489, 0, 0.3283], ["Cl", "4i", 0.3015, 0, 0.367], ["Cl", "4i", 0.3429, 0, 0.9402]], "relaxed_in": "r²SCAN+U+rVV10 (U = 1 eV on V)", "starting_structure": "a calculated one from the Alexandria database"}, "values": {"sites": {"Sn": {"Vzz_1e21_V_per_m2": 5.27, "asymmetry": 0.82}, "V": {"Vzz_1e21_V_per_m2": 0.73, "asymmetry": 0.84, "isotope": "51V", "quadrupole_coupling_size_MHz": 0.919, "highest_NQR_line_MHz": 0.182}, "Cl1": {"Vzz_1e21_V_per_m2": -3.74, "asymmetry": 0.41, "Vzz_axis": "at 61° to its shortest bond (to V)", "isotope": "35Cl", "quadrupole_coupling_size_MHz": 7.39, "highest_NQR_line_MHz": 3.8}, "Cl2": {"Vzz_1e21_V_per_m2": -2.35, "asymmetry": 0.75, "Vzz_axis": "at 72° to its shortest bond (to V)", "isotope": "35Cl", "quadrupole_coupling_size_MHz": 4.63, "highest_NQR_line_MHz": 2.53}, "Cl3": {"Vzz_1e21_V_per_m2": 3.42, "asymmetry": 0.23, "Vzz_axis": "at 45° to its shortest bond (to V)", "isotope": "35Cl", "quadrupole_coupling_size_MHz": 6.76, "highest_NQR_line_MHz": 3.41}}}, "ground_state": {"method": "r²SCAN+U+rVV10", "program": "dft", "energy_above_hull_meV_per_atom": 61, "magnetic_order": "antiferromagnetic"}, "notes_on_the_results": {"notes": ["By Löwdin's projections, Cl1's p orbital along the axis of Vzz holds 1.87 electrons, and the two across it 1.81 each on average; Cl2's p orbital along the axis of Vzz holds 1.87 electrons, and the two across it 1.83 each on average; Cl3's p orbital along the axis of Vzz holds 1.77 electrons, and the two across it 1.83 each on average. These counts move charge from anions to cations, so they compare only between sites with like neighbours, and to about 0.03 electron. In our tests an imbalance of under 0.2 electron followed the gradient poorly.", "Where the asymmetry is near 1, Vzz's sign and axis say little."]}, "run_times": {"this_property": ["r²SCAN+U+rVV10 single point with electric field gradients (9 atoms, 200 k-points, spin-polarised): 17 s on 16 vCPUs (AMD EPYC).", "r²SCAN+U+rVV10 single point (9 atoms, 200 k-points, spin-polarised): 42 s on 16 vCPUs (Intel Xeon).", "Together these used 16 vCPU-minutes."]}}